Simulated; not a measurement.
{"formula": "Ba2PrPaS6", "space_group": "P2_1/c", "property": "refractive index and optical absorption", "method": {"name": "r²SCAN+rVV10 by independent particles, moved to HSE06's gap, without excitons, local fields, phonons or spin–orbit coupling", "program": "our DFT code", "known_error": "We have no test with 4f electrons held in the core, and in our tests on 54 other crystals with direct gaps over 1.2 eV, it missed the refractive index measured below the gap by 3% on average."}, "notes": ["If p, d or f levels of Pa form a band edge, spin–orbit coupling mixes them, which can brighten a weak or forbidden transition, though not one that parity forbids, and can shrink the spread between polarisations. The 4f electrons of Pr are held in the core, so every transition from or to them is missing, and the real crystal can absorb light below these onsets. r²SCAN+rVV10 misplaces the f levels of Pa, so the transitions from or to them are unreliable.", "The onsets share the error of HSE06's gap. In our three tests on gaps that end in an empty f level, HSE06 without spin–orbit coupling lay 0 to 1.1 eV above the measured optical gap.", "Coordinates of k are in the reciprocal axes of the conventional cell.", "The remaining notes are on the crystal's structure and ground state.", "Few compounds of Pa have been made, so a missing competing phase is likelier than usual.", "Pr is calculated as trivalent, with its 4f electrons held in the core, so their moment and levels are left out. Its PAW file is pslibrary's, regenerated with an added f projector that was set by agreement with VASP.", "The gap in r²SCAN+rVV10 is usually too narrow, but the 4f levels that are left out, above all Pr's and Tb's, can really lie inside a wide gap, and make the real one narrower still.", "With spin–orbit coupling a gap in r²SCAN+rVV10 is usually too narrow, so it needn't be nearer the real one than the gap without.", "The ground state's values with spin–orbit coupling are our DFT code's without it, plus the changes that VASP finds in r²SCAN, since our DFT code can't add it with our PAW files that hold 4f electrons in the core."], "caution": "Some of these results are doubtful; see the notes after them.", "structure": {"cell": {"a": 7.237, "b": 7.604, "c": 12.705, "beta": 124.7}, "sites": [["Ba", "4e", 0.2699, 0.0686, 0.7498], ["Pr", "2a", 0, 0, 0], ["Pa", "2d", 0.5, 0, 0.5], ["S", "4e", 0.1601, 0.0282, 0.2592], ["S", "4e", 0.2549, 0.6897, 0.05], ["S", "4e", 0.3673, 0.2084, 0.0531]], "relaxed_in": "r²SCAN+rVV10", "starting_structure": "a calculated one from the Alexandria database"}, "values": {"refractive_index_at_long_wavelengths": 2.37, "electronic_permittivity": 5.59, "refractive_index_at_589_nm": 2.52, "refractive_index_at_589_nm_by_polarisation": {"nearly perpendicular to the bc plane": 2.51, "at 3° from c": 2.52, "along b": 2.53}, "birefringence_at_long_wavelengths": 0.018, "birefringence_at_589_nm": 0.023, "abbe_number": 10, "onset_of_direct_absorption_at_1_per_μm_eV": 3.21, "onset_above_band_gap_eV": 0.06, "onset_of_direct_absorption_at_10_per_μm_eV": 3.35, "direct_absorption_at_589_nm_per_μm": 0, "efficiency_of_an_ideal_solar_cell_0.5_μm_thick_by_direct_absorption_percent": 2.8}, "ground_state": {"method": "r²SCAN+rVV10", "program": "our DFT code", "energy_above_hull_meV_per_atom": 0, "magnetic_order_without_4f_moments": "none"}, "notes_on_the_results": {"notes": ["Every transition is moved up by 0.85 eV, which makes the least direct gap 3.16 eV, as in HSE06. That is also its band gap.", "The transition across r²SCAN+rVV10's least direct gap, at the zone-boundary point k = (0.5, 0, 0), is weak: its Kane energy 2|p|²/m is 0.06 eV, as a mean over polarisations. That is summed over the 2 transitions within about 0.03 eV of the lowest. The first transition at that point whose mean Kane energy is 1 eV or more lies 0.71 eV higher.", "Some polarisation reaches 1 per μm at 3.18 eV, and at 3.26 eV all of them do, a spread of 0.08 eV. The first polarisation lies at 16° from c and the last at 47° from c, 63° apart.", "Up to 10 eV, the mean ε₂, smoothed by 0.1 eV, has peaks of 5.7 at 3.8 eV, 7.6 at 5.8 eV and 6.2 at 8.1 eV.", "Sunlight (AM1.5G) offers 1.2 mA/cm² above the band gap of 3.16 eV, of which a film 500 nm thick on a mirror, with no reflection at its front, absorbs 1.1. With only the radiative loss of a perfect absorber with that gap, a film's efficiency would be 2.8%.", "Spin–orbit coupling, which is left out, narrows the least direct gap by an estimated 0.25 eV, and may move the onsets by as much.", "The remaining notes are on the crystal's structure and ground state.", "The ground state's band edges weren't searched for again with spin–orbit coupling, so its gap with that may be too wide."]}, "run_times": {"this_property": ["Our DFT code, HSE06 single point with band energies (20 atoms, 24 k-points, bands at 6 k-points): 4.0 min on 32 vCPUs (Intel Xeon).", "Our DFT code, r²SCAN+rVV10 single point with independent-particle optics (20 atoms, 36 k-points, 236 bands, k·p interpolation between the k-points): 63 s on 16 vCPUs (Intel Xeon).", "Our DFT code, r²SCAN+rVV10 single point with independent-particle optics (20 atoms, 36 k-points, 1 k-point for the optics, 91 empty bands): 25 s on 16 vCPUs (Intel Xeon).", "Together these used 2.5 vCPU-hours."]}}